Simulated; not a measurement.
{"formula": "CuZnSnO4", "space_group": "Imma", "property": "altermagnetism and spin splitting", "method": {"name": "r²SCAN+U (U = 3 eV on Cu)", "program": "dft", "known_error": "Its classing of a given order agreed with a second analysis for all 137 antiferromagnets in our tests, so it is as sure as the calculated order and structure."}, "notes": ["These values belong to the calculated collinear order, which may well not be the real one, and another order would have others.", "The values leave out spin–orbit coupling.", "The remaining notes are on the crystal's structure and ground state.", "In our tests on ten oxides and oxychlorides of divalent Cu, the gap in r²SCAN with a U missed measured ones by 0.4 eV on average, and was from 1.0 too narrow to 0.4 too wide.", "r²SCAN+U can choose the wrong magnetic order, or give one to a crystal that really has none."], "values": {"is_altermagnet": false, "largest_spin_moment_within_a_sphere_μB": 0.71, "best_other_order_less_best_altermagnet_meV_per_magnetic_atom": -9.6}, "structure": {"cell": {"a": 5.81, "b": 6.129, "c": 9.075}, "sites": [["Cu", "4c", 0.25, 0.25, 0.25], ["Zn", "4e", 0, 0.25, 0.6519], ["Sn", "4a", 0, 0, 0], ["O", "8h", 0, 0.0277, 0.2286], ["O", "8i", 0.237, 0.25, 0.9866]], "relaxed_in": "r²SCAN+U (U = 3 eV on Cu)", "starting_structure": "a calculated one from the Alexandria database"}, "ground_state": {"method": "r²SCAN+U", "program": "dft", "energy_above_hull_meV_per_atom": 24, "magnetic_order": "antiferromagnetic"}, "notes_on_the_results": {"notes": ["In the calculated order, spins are parallel out to 2.91 Å, and opposed in half of the Cu–Cu pairs at 5.48 Å and in none at 5.81 Å. The real crystal's pattern can be another.", "It isn't an altermagnet, since a translation takes one spin's atoms to the other's, which makes the two spins' bands the same at every k-point. Of the orders that were searched, the best altermagnet lies 9.6 meV per Cu higher. That compares the best order of each sort on the structure and k-points of the search's rougher runs, and so leaves out what each gains by relaxing."]}}